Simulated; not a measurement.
{"formula": "CeP", "space_group": "Pm-3m", "property": "a calculation that gave no result", "of": {"calculation": "magnetocrystalline anisotropy", "settings": {"functional": "r2SCAN", "self-consistent": false}}, "method": {"name": "magnetocrystalline anisotropy, for the crystal as relaxed in r²SCAN", "program": "dft"}, "notes": ["The remaining notes are on the crystal's structure and ground state.", "A real form can lie above another if it is made at high pressure or temperature. DFT can also misrank two forms, as r²SCAN puts rutile above anatase, and hcp Co above bcc.", "r²SCAN leaves the 4f electron of trivalent Ce at the Fermi level, which can make an insulator a metal. A partly filled 4f shell has several states in r²SCAN, and a calculation can end in one that is up to 0.1 eV per atom above the lowest.", "r²SCAN can give a metal moments that are too large, or that the real one lacks, and can choose the wrong order."], "caution": "The crystal's structure or ground state is in some doubt; see the notes after the results.", "structure": {"cell": {"a": 3.547}, "sites": [["Ce", "1a", 0, 0, 0], ["P", "1b", 0.5, 0.5, 0.5]], "relaxed_in": "r²SCAN", "starting_structure": "a calculated one from the Materials Project"}, "ground_state": {"method": "r²SCAN", "program": "dft", "energy_above_hull_meV_per_atom": 408, "magnetic_order": "antiferromagnetic"}, "notes_on_the_results": {"notes": ["The anisotropy is not settled, since the spins' response to spin–orbit coupling could not be solved.", "The remaining notes are on the crystal's structure and ground state.", "The crystal lies 408 meV per atom above another structure of this formula, a measured one (COD 9008613) in space group Fm-3m.", "In its magnetic order, a distortion strains the crystal by up to 1.9%, which is averaged out in the structure that is given."]}, "run_times": {"this_calculation": ["r²SCAN single point with force-theorem magnetic anisotropy, stopped by an error (4 atoms, 432 k-points, spin-polarised): 9 s on 16 vCPUs (Intel Xeon)."]}}